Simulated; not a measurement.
{"formula": "Cu6Au5Sb", "space_group": "Immm", "property": "optical response and colour of a metal", "method": {"name": "r²SCAN", "program": "dft", "known_error": "In our tests on 21 metals, its reflectance near 633 nm missed the measured one by 4 percentage points in the median, but by 19 to 28 in copper, TiN and AuAl₂, and in an earlier test by 38 in VN."}, "notes": ["The spectrum is that of independent particles, without local fields or spin–orbit coupling. The free electrons' damping isn't calculated, but taken as 0.1 eV. The transitions between bands are smeared by 0.1 eV, and their lifetimes, which would smooth peaks and dips, are left out.", "A reflectance is a flat surface's at normal incidence, and the colour is that of its mirror reflection in daylight. They and ε are means over polarisations. The film is free-standing and has that mean ε, and the sunlight is AM1.5G. The sphere is far smaller than the wavelength, and a value for a range is a mean over photon energy.", "r²SCAN puts the filled d bands of Cu and Au too high, so any transitions from them begin too low, in a true metal by some tenths of an eV.", "The lowest plasmon is taken as the first energy at which ε₁ rises through zero with an ε₂ under 2, or under 5 if that zero is sharp."], "structure": {"cell": {"a": 4.15, "b": 6.975, "c": 12.456}, "sites": [["Cu", "4g", 0, 0.2422, 0], ["Cu", "8l", 0, 0.2533, 0.331], ["Au", "2b", 0, 0.5, 0.5], ["Au", "4i", 0, 0, 0.1661], ["Au", "4j", 0.5, 0, 0.3302], ["Sb", "2c", 0.5, 0.5, 0]], "relaxed_in": "r²SCAN", "starting_structure": "a calculated one from the Alexandria database"}, "values": {"unscreened_plasma_energy_of_free_electrons_eV": 6.05, "least_unscreened_plasma_energy_over_polarisations_eV": 5.73, "polarisation_of_plasmon_and_onset": "along a", "lowest_plasmon_eV": null, "interband_onset_eV": null, "reflectance_percent": {"450 nm": 58, "550 nm": 66, "633 nm": 72, "650 nm": 74}, "permittivity_at_633_nm": {"ε1": -13, "ε2": 11}, "interband_ε2": {"0.5 eV": 133, "0.75 eV": 74, "1 eV": 43, "1.25 eV": 26, "1.5 eV": 17, "2 eV": 11, "3 eV": 8.5, "5 eV": 5.5}, "plasmonic_quality_−ε1/ε2_at_633_nm": 1.1, "colour_CIELAB": {"L*": 85, "a*": 2, "b*": 7, "C*": 7}, "sunlight_absorbed_by_an_opaque_piece_percent": 25, "daylight_through_a_10_nm_film_percent": 32, "width_of_hyperbolic_range_eV": 0.0, "absorption_of_a_small_sphere_in_water_um2_per_um3": {"400 to 700 nm": 22, "700 to 1350 nm": 2.5}, "mean_interband_ε2_from_800_to_2500_nm": 51}, "ground_state": {"method": "r²SCAN", "program": "dft", "energy_above_hull_meV_per_atom": 50, "magnetic_order": "none"}, "notes_on_the_results": {"notes": ["The free electrons' plasma energy is 6.05 eV (6.6 along a, 5.7 along b and 5.8 along c). The plasmon is given for light polarised along a, where the crystal conducts best. That polarisation's ε₁ first rises through zero at 9.83 eV, but with an ε₂ of 2.6 that is too damped to count as a plasmon. With such a loss a zero counts only if its width is under a fifth of its energy, and this one's width is more than that energy. That polarisation has no plasmon up to 22 eV.", "For light polarised along a, the ε₂ of the transitions between bands is already over 1 at 0.3 eV, the lowest energy that is looked at, so no onset is given.", "At 633 nm, depending on the polarisation, it reflects 69% along a, 71% along b and 76% along c, a contrast of 6 points by the unrounded values.", "The absorption of a small sphere of it in water has no strong, clear peak between 0.5 and 5 eV, but rises to 84 μm² per μm³ by 5 eV. The sphere's plasmon needs ε₁ near −3.5 and a small ε₂."]}, "run_times": {"this_property": ["r²SCAN single point with independent-particle optics (12 atoms, 432 k-points, 171 bands, k·p interpolation between the k-points): 5.6 min on 4 vCPUs (Intel Xeon)."]}}